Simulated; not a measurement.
{"formula": "FeIr2Pt", "space_group": "I-4m2", "property": "relaxed structure and formation energy", "method": {"name": "r²SCAN", "program": "dft", "known_error": "On magnetic metals in our tests, it missed measured formation enthalpies by 0.08 eV per atom and volumes by 2% on average. Its competing phases and elements may have used any of our builds. Put on one zero, their energies agreed within 0.13 meV per atom in nine of ten, but about one magnetic run in fifty ended in another state."}, "notes": ["A learned potential took the relaxation's first steps, and DFT finished it. No distortion of lower symmetry was looked for, except any that an order of spins or orbitals brings, so the crystal may be unstable against one.", "The values with spin–orbit coupling rest on a further run, with no atom moved and the spins started along c. All the others leave it out.", "The hull is built from a list of measured and predicted phases of these elements, in the same method. Most of those were relaxed by a learned potential and then loosely by DFT, which in a few left the potential's cell as it was.", "In our tests the cohesive energies of 22 transition metals missed by 0.4 eV per atom on average, and a compound carries its elements' errors in proportion.", "The states at the Fermi level are averaged over about 0.1 eV.", "A label such as Ir1 counts that element's sites, in the structure's order.", "The formation energy is relative to ferromagnetic bcc Fe, fcc Ir and fcc Pt.", "Our list of phases has no other structure of this formula, so none was compared.", "r²SCAN puts the magnetic metals Cr, Fe and Co too low in energy beside many of their compounds, so one that has been made can seem unstable, most of all where that element is among its competing phases. In our tests, the formation energies of CoSb, Co₂P, Zr₂Co, HfCo₂, FeGe, FeSi and Cr₃Si lay about 0.1 to 0.2 eV per atom above measured ones, but those of Pt's alloys with Cr or Fe (CrPt₃, FePt, FePt₃ and Fe₃Pt) lay about as far below.", "r²SCAN can give a metal moments that are too large, or that the real one lacks, and can choose the wrong order."], "structure": {"cell": {"a": 3.837, "c": 7.642}, "sites": [["Fe", "2a", 0, 0, 0], ["Ir", "2b", 0, 0, 0.5], ["Ir", "2c", 0, 0.5, 0.25], ["Pt", "2d", 0, 0.5, 0.75]], "relaxed_in": "r²SCAN", "before_relaxation": {"source": "a calculated one from the Alexandria database", "space_group": "I-4m2", "cell": {"a": 3.856, "c": 7.688}, "sites": [["Fe", "2a", 0, 0, 0], ["Ir", "2b", 0, 0, 0.5], ["Ir", "2c", 0, 0.5, 0.25], ["Pt", "2d", 0, 0.5, 0.75]]}}, "values": {"formation_energy_eV_per_atom": -0.107, "energy_above_hull_meV_per_atom": 73, "cohesive_energy_eV_per_atom": 6.26, "band_gap_eV": 0.0, "states_at_fermi_level_per_eV_per_atom": 0.62, "unenhanced_sommerfeld_coefficient_mJ_per_K2_per_mol_of_atoms": 1.47, "density_g_per_cm3": 18.75, "volume_Å3_per_atom": 14.07, "magnetic_order": "ferromagnetic", "kind_of_order_is_decided_in_this_method": true, "net_moment_μB_per_formula_unit": 3.71, "formation_energy_with_spin_orbit_eV_per_atom": -0.107, "band_gap_with_spin_orbit_eV": 0.0, "states_at_fermi_level_with_spin_orbit_per_eV_per_atom": 0.7, "dimensions_of_bonding": 3, "is_polar": false, "nearest_neighbours_Å": {"Fe–Ir": 2.71, "Fe–Pt": 2.71, "Ir–Ir": 2.71}, "neighbours": {"Fe": "8 Ir at 2.71 Å and 4 Pt at 2.71 Å [cuboctahedron]", "Ir1": "4 Ir at 2.71 Å, 4 Pt at 2.71 Å and 4 Fe at 2.71 Å [cuboctahedron]", "Ir2": "4 Fe at 2.71 Å, 4 Ir at 2.71 Å and 4 Pt at 2.71 Å [cuboctahedron]", "Pt": "4 Fe at 2.71 Å and 8 Ir at 2.71 Å [cuboctahedron]"}, "shortest_distances_of_other_pairs_Å": {"Fe–Fe": 3.84, "Pt–Pt": 3.84}, "lowest_mixture_of_other_formulas": [{"formula": "FeIr7", "space_group": "Fm-3m", "share_of_atoms": 0.571, "formation_energy_eV_per_atom": -0.071, "structure_is_from": "Alexandria"}, {"formula": "FePt", "space_group": "P4/mmm", "share_of_atoms": 0.286, "formation_energy_eV_per_atom": -0.341, "structure_is_from": "the Materials Project"}, {"formula": "FePt3", "space_group": "Pm-3m", "share_of_atoms": 0.143, "formation_energy_eV_per_atom": -0.297, "structure_is_from": "the Materials Project"}], "energy_above_that_mixture_meV_per_atom": 73}, "run_times": {"relaxation_and_ground_state": ["The learned potential PET-OMat, first guess at the structure, which DFT may not use (4 atoms): 9 s on 4 vCPUs (AMD EPYC).", "r²SCAN single point, 8 runs: from 4 s (4 atoms, 144 k-points, spin-polarised) to 25 s (8 atoms, 432 k-points, spin-polarised, light settings) on 4 vCPUs (AMD EPYC), summing to 1.8 min.", "r²SCAN single point, 5 runs (spin-polarised): from 16 s (16 atoms, 256 k-points, light settings) to 1.7 min (16 atoms, 1,200 k-points) on 16 vCPUs, summing to 3.1 min.", "r²SCAN relaxation (4 atoms, 800 k-points, spin-polarised, 5 steps): 22 s on 4 vCPUs (AMD EPYC).", "r²SCAN relaxation, 4 runs (spin-polarised, 5 steps): from 20 s (8 atoms, 400 k-points) to 37 s (16 atoms, 200 k-points) on 16 vCPUs, summing to 1.9 min.", "r²SCAN single point with band energies (4 atoms, 4,800 k-points, bands at 301 k-points, spin-polarised): 20 s on 16 vCPUs (AMD EPYC).", "r²SCAN single point with density of states (4 atoms, 15×15×15 k-mesh, spin-polarised): 19 s on 16 vCPUs (Intel Xeon).", "r²SCAN+SOC single point with density of states (4 atoms, 15×15×15 k-mesh): 33 s on 16 vCPUs (AMD EPYC).", "Together these used 1.8 vCPU-hours."]}}